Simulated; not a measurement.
{"formula": "Ba6MgIn2", "space_group": "C2/m", "property": "orbital make-up of the electronic states", "method": {"name": "r²SCAN, with Löwdin's projections of the states", "program": "our DFT code", "known_error": "In our tests on 61 crystals, our DFT code and VASP agreed within 0.05 eV on a centre and 1 point on a share nine times in ten, but another choice of orbitals often changes a share by 10 to 60% of itself, and typically moves a centre by 0.1 eV, or by 0.3 for an early metal's d and 0.7 for a metal's p."}, "notes": ["Our DFT code projects the states on free atoms' orbitals, made orthogonal by Löwdin's method, and our own script averages over energy, so counts and shares are approximate."], "caution": "Some of these results are doubtful; see the notes after them.", "values": {"filled_shells": null, "shares_at_the_fermi_level_percent": null}, "structure": {"cell": {"a": 9.288, "b": 10.819, "c": 9.309, "beta": 111.43}, "sites": [["Ba", "4i", 0.1875, 0, 0.454], ["Ba", "8j", 0.0618, 0.3112, 0.8084], ["Mg", "2a", 0, 0, 0], ["In", "4i", 0.2217, 0, 0.8419]], "relaxed_in": "r²SCAN", "starting_structure": "a calculated one from the Alexandria database"}, "ground_state": {"method": "r²SCAN", "program": "our DFT code", "energy_above_hull_meV_per_atom": 41, "magnetic_order": "ferromagnetic", "kind_of_order_is_decided_in_this_method": false}, "notes_on_the_results": {"notes": ["A run for this analysis departs from the ground state's: a moment differs by 0.84 μB. So one of the two isn't converged, or they are in different states. For that reason its figures, which follow, don't count as the crystal's values. Filled states per atom, of the shells that this analysis covers, with their centre, and in brackets their mean energies around the 10% and the 90% mark: Ba 5p, 6.0 electrons at −14.56 eV (−14.82 to −14.26); In 5s, 1.7 electrons at −5.04 eV (−5.48 to −2.81); In 5p, 3.5 electrons at −0.93 eV (−3.10 to −0.25). Energies are from the Fermi level, and states are counted down to −17 eV. A shell may have gaps between its marks, and a little weight in a distant band can pull either one far out.", "A run for this analysis departs from the ground state's: a moment differs by 0.84 μB. So one of the two isn't converged, or they are in different states. For that reason its figures, which follow, don't count as the crystal's values. States at the Fermi level, per eV and per atom of each element: Ba 5d 0.437, In 5s 0.008 and In 5p 0.331. So the states there are 66% Ba 5d, 17% In 5p and 17% in other orbitals. The d shell of Ba is wide enough to take in part of its neighbours' states, so its share can be too high. All the states, of both spins, per eV and atom: 0.442 at the Fermi level. Below it they average 1.023 over 0.3 eV and 0.891 over 1.5 eV, and above it 0.843 and 1.296. Averaged over about 0.1 eV, the curve that gives those means has 0.883 at its own Fermi level, so the figures at the Fermi level depend much on how the states are smeared and sampled. Within 1.5 eV of the Fermi level, and averaged over about 0.1 eV, that density is highest (1.69) at +0.95 eV. It is lowest (0.50) at −1.30 eV.", "The remaining notes are on the crystal's structure and ground state.", "DFT often gives a metal weak moments that the real one lacks, so this one's may not be real."]}, "run_times": {"this_property": ["Our DFT code, r²SCAN single point with density of states, 4 runs (9 atoms, 800-point k-mesh for the density of states, spin-polarised): from 2.9 min (144 k-points) to 5.6 min (448 k-points) on 16 vCPUs (AMD EPYC), summing to 16 min.", "Of these, the runs added for the analysis of the shells (methods run: r²SCAN) used 1.9 vCPU-hours.", "Of these, the runs added for the analysis of the Fermi level (methods run: r²SCAN) used 2.3 vCPU-hours.", "A calculation may also rest on runs that weren't added for it."]}}